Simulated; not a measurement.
{"formula": "Sr6Au2N", "space_group": "P2_1/c", "property": "electric field gradients and quadrupole couplings", "method": {"name": "r²SCAN", "program": "dft", "known_error": "These runs use's own PAW data, which differ from the ground state's."}, "notes": ["The gradients are for atoms at rest. Vzz is the tensor's principal value of largest size. A coupling is the size of eQVzz/h, for the isotope's tabulated quadrupole moment Q (Stone, IAEA, INDC(NDS)-0833, 2021). A site's number counts its element's sites in the structure's order.", "Spin–orbit coupling is left out, which can move the gradients at and beside Au. In our tests it moved some heavy elements' by next to nothing, and Bi's in Bi₂Se₃ by over half."], "caution": "Some of these results are doubtful; see the notes after them.", "values": {"sites": {"Sr1": {"Vzz_1e21_V_per_m2": -7.92, "asymmetry": 0.63, "isotope": "87Sr", "quadrupole_coupling_size_MHz": 58.4, "highest_NQR_line_MHz": 9.42}, "Sr2": {"Vzz_1e21_V_per_m2": -8.65, "asymmetry": 0.63, "isotope": "87Sr", "quadrupole_coupling_size_MHz": 63.8, "highest_NQR_line_MHz": 10.3}, "Sr3": {"Vzz_1e21_V_per_m2": -7.69, "asymmetry": 0.51, "isotope": "87Sr", "quadrupole_coupling_size_MHz": 56.7, "highest_NQR_line_MHz": 9.26}, "Au": {"Vzz_1e21_V_per_m2": 12.5, "asymmetry": 0.32, "Vzz_axis": "at 17° to its shortest bond (to Sr)", "isotope": "197Au", "quadrupole_coupling_size_MHz": 166, "highest_NQR_line_MHz": 84.3}, "N": {"Vzz_1e21_V_per_m2": 0.83, "asymmetry": 0.93, "isotope": "14N", "quadrupole_coupling_size_MHz": 0.411, "highest_NQR_line_MHz": 0.404}}}, "structure": {"cell": {"a": 7.289, "b": 8.057, "c": 12.506, "beta": 124.14}, "sites": [["Sr", "4e", 0.1138, 0.0351, 0.2342], ["Sr", "4e", 0.2128, 0.7109, 0.0593], ["Sr", "4e", 0.3533, 0.1615, 0.0566], ["Au", "4e", 0.2907, 0.1017, 0.7528], ["N", "2a", 0, 0, 0]], "relaxed_in": "r²SCAN", "starting_structure": "a calculated one from the Alexandria database"}, "ground_state": {"method": "r²SCAN", "program": "dft", "energy_above_hull_meV_per_atom": 7, "magnetic_order": "none"}, "notes_on_the_results": {"notes": ["By Löwdin's projections in the DFT code, Au's d orbitals hold 9.69 electrons, and dxy + dx²−y² − (dxz + dyz)/2 − dz² is +0.01, with z along the axis of Vzz. These counts move charge from anions to cations, so they compare only between sites with like neighbours, and to about 0.03 electron. A positive imbalance makes Vzz more positive, but uneven p orbitals, which aren't counted, often outweigh it.", "The gradient at Au is less sure than the known error says. Those of linear gold(I) were 11 to 38% too small, and those of square-planar gold(III) up to 1.9 mm/s off, most of all where the measured one is near zero.", "At Sr1, Sr2, Sr3 and N, a coarser mesh of k-points may change the gradient by up to a quarter, or by 0.04 × 10²¹ V/m² where it is small.", "Where the asymmetry is near 1, Vzz's sign and axis say little."]}, "run_times": {"this_property": ["r²SCAN single point with electric field gradients (18 atoms, 288 k-points): 36 s on 16 vCPUs (Intel Xeon).", "r²SCAN single point with electric field gradients on a coarser k-mesh as a check (18 atoms, 144 k-points): 95 s on 4 vCPUs (Intel Xeon).", "r²SCAN single point (18 atoms, 144 k-points): 32 s on 16 vCPUs (AMD EPYC).", "Together these used 24 vCPU-minutes."]}}